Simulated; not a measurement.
{"material": "amorphous B₀.₅Si₀.₅N₁.₁₇ on SiGe", "family": "amorphous insulators on silicon, germanium and other cubic channels", "design": {"channel": "SiGe", "host": "Si", "guest": "B", "share": 0.5, "nitrogen": 1}, "what": "one cell of amorphous B₀.₅Si₀.₅N₁.₁₇", "formula": "B33N77Si33", "method": "Quenched from the melt with the learned potential PET-MAD, which also gave the vibrations, and relaxed with its cell in r²SCAN (our DFT code). The gap with vibrations is from one snapshot, so its difference from the gap at rest is noisy. A gap is at Γ. It passes over one filled level for every 20 anions, and up to as many empty ones that are spread over fewer than ten atoms. The optical permittivity is from r²SCAN in VASP.", "check_against_measurements": {"summary": "This method failed its check, against internal photoemission from one group on 12 channels and photoemission from seven groups on silicon. Between channels, a change in the insulator's conduction edge over the channel's valence edge was 0.68 eV off (root mean square), where 0.5 was allowed and predicting no change gives 0.70. A change of insulator was 0.69 eV off for electrons, against 0.64, and 0.87 for holes, against 0.92. Without silica, both were about twice as far off as predicting no change. Against internal photoemission, the conduction edges of insulators other than silica lay 0.5 eV too low on silicon, on average, and 0.5 eV too high on germanium. Barriers for holes were 0.7 eV too high on average, and Al₂O₃'s and HfO₂'s on silicon 0.9 to 2.3 eV too high. Nine of the alloy channels weren't compared, SiGe among them. The channel's gap, which the barrier for electrons subtracts, is unchecked, as are the density, the permittivity and the bonds.", "properties": {}}, "caveats": ["By our own rule, a cell is partly crystallised if its cations' strongest Bragg peak is over half a perfect crystal's. Glassy ones have 0.15 to 0.4 of it, and some lie between.", "The hybrid's gaps of these glasses can miss those of real films by about 2 eV either way. Silica's is 9.9 eV against a measured 8.9 (Afanas'ev and Stesmans, 2000)."], "quench_ps": 13.8, "partly_crystallised": false, "density_g_cm3": 2.295, "optical_permittivity_zz": 3.373, "gap_ev": {"r2scan": 3.895, "hse06": 4.758, "dielectric_dependent_pbe0": 5.933, "dielectric_dependent_pbe0_with_vibrations": 5.406}, "cations": {"B": {"anions_around": 2.879, "median_bond_angstrom": 1.457}, "Si": {"anions_around": 3.97, "median_bond_angstrom": 1.741}}, "largest_force_left_ev_angstrom": 0.038, "structure_from_learned_potential": {"lattice_angstrom": [[11.967, 0.0, 0.0], [0.0, 11.967, 0.0], [0.0, 0.0, 11.967]], "sites_fractional": [["N", 0.2489, 0.3275, 0.2011], ["N", 0.4795, 0.054, 0.633], ["Si", 0.211, 0.1362, 0.6558], ["B", 0.6739, 0.1565, 0.3445], ["N", 0.586, 0.1302, 0.8471], ["N", 0.8175, 0.2164, 0.8655], ["Si", 0.0482, 0.7908, 0.1115], ["B", 0.1834, 0.2844, 0.5065], ["N", 0.1754, 0.8354, 0.1587], ["B", 0.6832, 0.6972, 0.5553], ["N", 0.8725, 0.1858, 0.2445], ["N", 0.2262, 0.1879, 0.7828], ["N", 0.8047, 0.5499, 0.8359], ["B", 0.0221, 0.3777, 0.5834], ["N", 0.3458, 0.8014, 0.0162], ["B", 0.3785, 0.0131, 0.6599], ["Si", 0.8793, 0.1031, 0.36], ["Si", 0.8189, 0.1533, 0.7319], ["Si", 0.9257, 0.6114, 0.8449], ["N", 0.9181, 0.9632, 0.3537], ["N", 0.041, 0.5393, 0.8887], ["B", 0.6662, 0.7473, 0.013], ["B", 0.5036, 0.0371, 0.5072], ["N", 0.868, 0.0217, 0.0703], ["N", 0.8297, 0.5218, 0.3697], ["N", 0.0353, 0.1117, 0.935], ["B", 0.5307, 0.58, 0.9507], ["N", 0.2917, 0.8117, 0.4004], ["B", 0.917, 0.6082, 0.3606], ["N", 0.6166, 0.6383, 0.2943], ["B", 0.0432, 0.8206, 0.8776], ["N", 0.0046, 0.1194, 0.4287], ["N", 0.2716, 0.9966, 0.6717], ["Si", 0.7645, 0.2232, 0.5385], ["N", 0.0001, 0.8767, 0.9934], ["B", 0.2859, 0.4586, 0.2155], ["N", 0.3985, 0.5001, 0.2327], ["B", 0.3418, 0.7194, 0.4599], ["N", 0.247, 0.4148, 0.833], ["B", 0.2836, 0.7947, 0.1221], ["B", 0.8725, 0.7628, 0.5201], ["Si", 0.9452, 0.2307, 0.9342], ["Si", 0.6179, 0.7706, 0.2432], ["B", 0.3405, 0.7492, 0.6842], ["B", 0.0275, 0.0023, 0.3879], ["N", 0.0476, 0.4561, 0.6777], ["N", 0.4422, 0.3008, 0.8034], ["N", 0.725, 0.8553, 0.2937], ["B", 0.3347, 0.1605, 0.4509], ["N", 0.087, 0.0702, 0.6354], ["N", 0.3637, 0.724, 0.5786], ["B", 0.0831, 0.5805, 0.2083], ["Si", 0.18, 0.9665, 0.2237], ["B", 0.1919, 0.8719, 0.4372], ["Si", 0.4519, 0.7321, 0.089], ["N", 0.6054, 0.3266, 0.8968], ["N", 0.589, 0.4578, 0.378], ["Si", 0.3892, 0.1033, 0.278], ["Si", 0.379, 0.8535, 0.292], ["N", 0.0273, 0.3445, 0.2285], ["N", 0.0928, 0.2803, 0.5859], ["B", 0.946, 0.2646, 0.1844], ["N", 0.6333, 0.2624, 0.306], ["Si", 0.4964, 0.5583, 0.3288], ["Si", 0.6866, 0.2144, 0.93], ["Si", 0.0166, 0.0218, 0.0446], ["B", 0.0814, 0.5534, 0.6259], ["N", 0.3776, 0.4087, 0.0443], ["N", 0.9445, 0.7453, 0.8221], ["N", 0.1365, 0.7517, 0.919], ["N", 0.2635, 0.6, 0.9564], ["N", 0.5974, 0.968, 0.4835], ["Si", 0.5868, 0.1875, 0.185], ["N", 0.3346, 0.768, 0.7883], ["Si", 0.6227, 0.9467, 0.3406], ["N", 0.4727, 0.5928, 0.0561], ["B", 0.424, 0.4988, 0.1124], ["Si", 0.5998, 0.0793, 0.7123], ["N", 0.0521, 0.3056, 0.8752], ["N", 0.7563, 0.1293, 0.4297], ["N", 0.1023, 0.052, 0.1493], ["Si", 0.6917, 0.5624, 0.3988], ["N", 0.1178, 0.6378, 0.5708], ["B", 0.2389, 0.2864, 0.3176], ["N", 0.1754, 0.3474, 0.4018], ["N", 0.3278, 0.9807, 0.2414], ["N", 0.7042, 0.5882, 0.5331], ["Si", 0.8683, 0.8362, 0.3063], ["N", 0.0626, 0.8747, 0.7604], ["N", 0.586, 0.776, 0.1022], ["N", 0.7505, 0.3482, 0.4639], ["N", 0.1361, 0.9507, 0.3656], ["N", 0.0657, 0.6451, 0.1062], ["N", 0.1435, 0.8479, 0.5476], ["N", 0.6302, 0.6477, 0.9338], ["N", 0.8531, 0.0178, 0.7594], ["N", 0.9624, 0.4046, 0.479], ["Si", 0.3361, 0.4873, 0.9215], ["N", 0.431, 0.0893, 0.4281], ["Si", 0.0462, 0.4182, 0.3602], ["N", 0.1734, 0.4954, 0.195], ["B", 0.65, 0.3573, 0.3794], ["B", 0.9766, 0.7998, 0.719], ["Si", 0.86, 0.8763, 0.0554], ["N", 0.2968, 0.1904, 0.3418], ["N", 0.9594, 0.7698, 0.601], ["N", 0.8989, 0.7262, 0.399], ["N", 0.6547, 0.9419, 0.7072], ["B", 0.5366, 0.2391, 0.8436], ["N", 0.7663, 0.7984, 0.9953], ["N", 0.8874, 0.2101, 0.6174], ["N", 0.69, 0.175, 0.6558], ["N", 0.5183, 0.8584, 0.3055], ["N", 0.4421, 0.19, 0.1635], ["Si", 0.1457, 0.1925, 0.9038], ["B", 0.5136, 0.3926, 0.8547], ["N", 0.923, 0.8155, 0.1768], ["B", 0.1335, 0.3823, 0.189], ["N", 0.2704, 0.2045, 0.542], ["Si", 0.0101, 0.1618, 0.5628], ["N", 0.4759, 0.5038, 0.8715], ["B", 0.8437, 0.4251, 0.4441], ["B", 0.4745, 0.6925, 0.5377], ["B", 0.7631, 0.9621, 0.7394], ["N", 0.6229, 0.0725, 0.2717], ["N", 0.0251, 0.5618, 0.3133], ["N", 0.2694, 0.228, 0.9768], ["Si", 0.3388, 0.2761, 0.0919], ["B", 0.7189, 0.603, 0.878], ["Si", 0.277, 0.7414, 0.9084], ["N", 0.364, 0.7462, 0.2006], ["Si", 0.6434, 0.8703, 0.58], ["Si", 0.1241, 0.6217, 0.9748], ["Si", 0.1352, 0.9372, 0.6578], ["N", 0.5719, 0.7447, 0.5797], ["B", 0.0767, 0.748, 0.5665], ["Si", 0.3089, 0.2837, 0.8416], ["N", 0.6834, 0.1838, 0.0733], ["Si", 0.0994, 0.4255, 0.8187], ["Si", 0.8203, 0.1466, 0.115], ["N", 0.4325, 0.6405, 0.4305], ["N", 0.9091, 0.2553, 0.0684], ["N", 0.7598, 0.7947, 0.5532]]}, "structure_after_r2scan": {"lattice_angstrom": [[11.948, 0.005, -0.17], [0.005, 12.089, 0.234], [-0.17, 0.234, 11.842]], "sites_fractional": [["N", 0.2459, 0.3297, 0.1988], ["N", 0.4824, 0.0507, 0.6315], ["Si", 0.2174, 0.1331, 0.659], ["B", 0.6777, 0.1584, 0.3434], ["N", 0.5862, 0.138, 0.8418], ["N", 0.8174, 0.218, 0.8609], ["Si", 0.0464, 0.7899, 0.1109], ["B", 0.1872, 0.2818, 0.5065], ["N", 0.1743, 0.8319, 0.162], ["B", 0.6843, 0.6969, 0.5584], ["N", 0.8751, 0.1814, 0.2419], ["N", 0.2288, 0.1903, 0.7836], ["N", 0.7977, 0.5564, 0.844], ["B", 0.0259, 0.3745, 0.5795], ["N", 0.3402, 0.8005, 0.0183], ["B", 0.3842, 0.0082, 0.6644], ["Si", 0.8817, 0.0986, 0.3612], ["Si", 0.8221, 0.15, 0.7327], ["Si", 0.9201, 0.6145, 0.8435], ["N", 0.9213, 0.9602, 0.3552], ["N", 0.0396, 0.5423, 0.882], ["B", 0.6616, 0.7528, 0.0135], ["B", 0.5069, 0.0346, 0.5062], ["N", 0.8664, 0.023, 0.0658], ["N", 0.8275, 0.5226, 0.3692], ["N", 0.0346, 0.1156, 0.931], ["B", 0.5276, 0.5841, 0.9535], ["N", 0.2959, 0.8095, 0.4069], ["B", 0.9155, 0.6072, 0.3603], ["N", 0.613, 0.642, 0.2986], ["B", 0.0372, 0.8231, 0.8773], ["N", 0.0077, 0.1139, 0.4314], ["N", 0.2772, 0.995, 0.6801], ["Si", 0.7691, 0.2206, 0.5363], ["N", 0.9963, 0.8787, 0.991], ["B", 0.2811, 0.4592, 0.2159], ["N", 0.393, 0.501, 0.2352], ["B", 0.3433, 0.7125, 0.4657], ["N", 0.2456, 0.4204, 0.8309], ["B", 0.2819, 0.7927, 0.1259], ["B", 0.8733, 0.7572, 0.5226], ["Si", 0.9458, 0.2341, 0.9304], ["Si", 0.6173, 0.7743, 0.2457], ["B", 0.3429, 0.7452, 0.6881], ["B", 0.0316, 0.9993, 0.3904], ["N", 0.0486, 0.4558, 0.6696], ["N", 0.4392, 0.3105, 0.8015], ["N", 0.7264, 0.8577, 0.2933], ["B", 0.3329, 0.1556, 0.4495], ["N", 0.093, 0.0683, 0.639], ["N", 0.3669, 0.7097, 0.5865], ["B", 0.0781, 0.5798, 0.2061], ["Si", 0.1791, 0.9617, 0.2244], ["B", 0.1976, 0.8696, 0.4424], ["Si", 0.4497, 0.7325, 0.092], ["N", 0.6073, 0.3316, 0.8884], ["N", 0.5901, 0.457, 0.377], ["Si", 0.3838, 0.1014, 0.2772], ["Si", 0.381, 0.852, 0.2963], ["N", 0.0256, 0.3437, 0.2251], ["N", 0.0975, 0.2786, 0.5846], ["B", 0.9462, 0.2626, 0.1822], ["N", 0.6341, 0.2641, 0.3026], ["Si", 0.4945, 0.5594, 0.3317], ["Si", 0.6873, 0.2194, 0.9248], ["Si", 0.0142, 0.0214, 0.0401], ["B", 0.0814, 0.5523, 0.613], ["N", 0.3773, 0.4119, 0.0464], ["N", 0.937, 0.7488, 0.8221], ["N", 0.1324, 0.7543, 0.919], ["N", 0.2601, 0.6011, 0.9541], ["N", 0.6013, 0.9678, 0.4853], ["Si", 0.5866, 0.1887, 0.183], ["N", 0.3338, 0.774, 0.7897], ["Si", 0.6262, 0.9479, 0.3417], ["N", 0.4699, 0.5952, 0.0586], ["B", 0.421, 0.5008, 0.1149], ["Si", 0.6034, 0.0771, 0.7131], ["N", 0.0523, 0.3095, 0.8714], ["N", 0.7616, 0.1288, 0.4294], ["N", 0.1, 0.0479, 0.1473], ["Si", 0.6917, 0.5624, 0.4041], ["N", 0.1202, 0.6361, 0.5561], ["B", 0.2347, 0.2835, 0.3159], ["N", 0.1777, 0.346, 0.3999], ["N", 0.3266, 0.9782, 0.2415], ["N", 0.7043, 0.5898, 0.5372], ["Si", 0.8703, 0.8356, 0.3068], ["N", 0.0593, 0.8755, 0.7599], ["N", 0.5833, 0.7793, 0.1023], ["N", 0.7526, 0.3461, 0.4607], ["N", 0.1393, 0.9483, 0.3684], ["N", 0.0595, 0.6456, 0.1017], ["N", 0.149, 0.8452, 0.554], ["N", 0.6252, 0.654, 0.937], ["N", 0.8536, 0.0171, 0.7701], ["N", 0.964, 0.3977, 0.4729], ["Si", 0.3347, 0.4914, 0.9205], ["N", 0.4311, 0.0884, 0.4266], ["Si", 0.046, 0.4164, 0.3555], ["N", 0.1675, 0.4953, 0.1951], ["B", 0.6507, 0.3573, 0.3757], ["B", 0.9764, 0.7993, 0.7181], ["Si", 0.8565, 0.8792, 0.0532], ["N", 0.2876, 0.1835, 0.3388], ["N", 0.9643, 0.7635, 0.6023], ["N", 0.8985, 0.7224, 0.4007], ["N", 0.6573, 0.9393, 0.7143], ["B", 0.536, 0.2458, 0.8347], ["N", 0.7602, 0.8054, 0.9922], ["N", 0.8925, 0.2056, 0.6176], ["N", 0.6938, 0.1694, 0.6513], ["N", 0.521, 0.8617, 0.3063], ["N", 0.4395, 0.1914, 0.1656], ["Si", 0.1456, 0.1955, 0.9015], ["B", 0.5125, 0.3996, 0.8535], ["N", 0.9226, 0.8153, 0.1767], ["B", 0.13, 0.3836, 0.1841], ["N", 0.2746, 0.2005, 0.5418], ["Si", 0.0148, 0.1606, 0.564], ["N", 0.4748, 0.5088, 0.8734], ["B", 0.8449, 0.4223, 0.4388], ["B", 0.4782, 0.6874, 0.544], ["B", 0.7661, 0.9575, 0.7507], ["N", 0.627, 0.0753, 0.2724], ["N", 0.0212, 0.5605, 0.3107], ["N", 0.2673, 0.2343, 0.9772], ["Si", 0.3368, 0.2803, 0.0932], ["B", 0.7136, 0.6116, 0.8821], ["Si", 0.2725, 0.7433, 0.9086], ["N", 0.3664, 0.7464, 0.2064], ["Si", 0.6473, 0.8678, 0.5865], ["Si", 0.1208, 0.6228, 0.9725], ["Si", 0.1387, 0.9353, 0.6611], ["N", 0.574, 0.745, 0.5836], ["B", 0.0802, 0.7457, 0.5655], ["Si", 0.3074, 0.2899, 0.8396], ["N", 0.6828, 0.1862, 0.0706], ["Si", 0.0984, 0.4308, 0.8145], ["Si", 0.8209, 0.1457, 0.1116], ["N", 0.4338, 0.6354, 0.4369], ["N", 0.9101, 0.2539, 0.0643], ["N", 0.7626, 0.7936, 0.5563]]}, "run_times": ["r²SCAN and HSE06 on the channel's crystal in our DFT code (8 atoms): 40 s on 16 vCPUs (AMD EPYC).", "melt, quench and vibrations of the glass with PET-MAD, 6 runs (143 atoms): 3,336 to 3,526 s each on 4 vCPUs (AMD EPYC).", "r²SCAN relaxation of the glass in our DFT code, 5 runs (143 atoms): 139 to 373 s each on 16 vCPUs (AMD EPYC, Intel Xeon).", "levels of the glass in our DFT code, once with HSE06 and twice with dielectric-dependent PBE0, 5 runs (143 atoms): 157 to 304 s each on 16 vCPUs (AMD EPYC).", "r²SCAN relaxation of the glass in our DFT code, with no result: 268 s on 16 vCPUs (AMD EPYC).", "melt and quench of the insulator on the channel with PET-MAD, 10 runs (272 atoms): 706 to 1,615 s each on 16 vCPUs (AMD EPYC, Intel Xeon).", "r²SCAN relaxation of the stack in our DFT code, 10 runs (272 atoms): 162 to 262 s each on 16 vCPUs (AMD EPYC, Intel Xeon)."]}